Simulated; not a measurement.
{"formula": "CaMg7", "space_group": "P-6m2", "property": "orbital make-up of the electronic states", "method": {"name": "r²SCAN, with Löwdin's projections of the states", "program": "our DFT code", "known_error": "In our tests on 61 crystals, our DFT code and VASP agreed within 0.05 eV on a centre and 1 point on a share nine times in ten, but another choice of orbitals often changes a share by 10 to 60% of itself, and typically moves a centre by 0.1 eV, or by 0.3 for an early metal's d and 0.7 for a metal's p."}, "notes": ["Our DFT code projects the states on free atoms' orbitals, made orthogonal by Löwdin's method, and our own script averages over energy, so counts and shares are approximate.", "Densities of states are of both spins, and are converged to about 5%, except beside narrow peaks and in dips. Those at the Fermi level are averaged over about 0.1 eV, so beside a steep edge they take in its tail.", "The empty d shell of Ca is projected on for the shares, and not for the counts.", "The d shell of Ca is wide enough to take in part of the neighbours' states, so its weight at the Fermi level can be too high."], "caution": "Some of these results are doubtful; see the notes after them.", "values": {"states_at_the_fermi_level_per_eV_per_atom": 0.45, "mean_states_per_eV_per_atom_in_ranges_from_the_fermi_level": {"−1.5 to 0 eV": 0.46, "−0.3 to 0 eV": 0.45, "0 to 0.3 eV": 0.43, "0 to 1.5 eV": 0.51}, "shares_at_the_fermi_level_percent": {"Ca 3d": 23, "the rest": 77}, "states_at_the_fermi_level_per_eV_per_atom_of_its_element": {"Ca 3d": 0.83}}, "structure": {"cell": {"a": 6.636, "c": 5.211}, "sites": [["Ca", "1a", 0, 0, 0], ["Mg", "1d", "1/3", "2/3", 0.5], ["Mg", "3j", 0.5037, 0.4963, 0], ["Mg", "3k", 0.8278, 0.1722, 0.5]], "relaxed_in": "r²SCAN", "starting_structure": "a calculated one from the Alexandria database"}, "ground_state": {"method": "r²SCAN", "program": "our DFT code", "energy_above_hull_meV_per_atom": 66, "magnetic_order": "none"}, "notes_on_the_results": {"notes": ["This analysis names no shell of its elements.", "Within 1.5 eV of the Fermi level the density of states, per eV and atom and averaged over about 0.1 eV, is highest (0.58) at +0.55 eV. Within 1.5 eV of the Fermi level it is lowest (0.37) at the lower end of that range.", "The rest of the states lies in shells that aren't named, such as most elements' outer s, or in no orbital, as between the atoms. At the Fermi level it is so large that the named shells are a poor description. Most metals' empty p shells aren't projected on, so their neighbours' counts and shares take in part of that weight."]}, "run_times": {"this_property": ["Our DFT code, r²SCAN single point with density of states (8 atoms, 252 k-points, 1,872-point k-mesh for the density of states): 44 s on 4 vCPUs (AMD EPYC)."]}}